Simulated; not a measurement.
{"formula": "MoRh4Ir", "space_group": "Cmmm", "property": "relaxed structure and formation energy", "method": {"name": "r²SCAN", "program": "dft", "known_error": "On alloys and other crystals with few anions or none in our tests, it missed measured formation enthalpies by 0.05 eV per atom and volumes by 1.5% on average. Its competing phases and elements may have used any of our builds. Put on one zero, their energies agreed within 0.13 meV per atom in nine of ten, but about one magnetic run in fifty ended in another state."}, "notes": ["A learned potential took the relaxation's first steps, and DFT finished it. No distortion of lower symmetry was looked for, except any that an order of spins or orbitals brings, so the crystal may be unstable against one.", "The values with spin–orbit coupling rest on a further run, with no atom moved. All the others leave it out.", "The hull is built from a list of measured and predicted phases of these elements, in the same method. Most of those were relaxed by a learned potential and then loosely by DFT, which in a few left the potential's cell as it was.", "In our tests the cohesive energies of 22 transition metals missed by 0.4 eV per atom on average, and a compound carries its elements' errors in proportion.", "The states at the Fermi level are averaged over about 0.1 eV.", "A label such as Rh1 counts that element's sites, in the structure's order.", "The formation energy is relative to bcc Mo, fcc Rh and fcc Ir.", "Our list of phases has no other structure of this formula, so none was compared."], "structure": {"cell": {"a": 3.835, "b": 11.429, "c": 3.849}, "sites": [["Mo", "2a", 0, 0, 0], ["Rh", "4i", 0, 0.3392, 0], ["Rh", "4j", 0, 0.1642, 0.5], ["Ir", "2c", 0.5, 0, 0.5]], "relaxed_in": "r²SCAN", "before_relaxation": {"source": "a calculated one from the Alexandria database", "space_group": "Cmmm", "cell": {"a": 3.87, "b": 11.543, "c": 3.884}, "sites": [["Mo", "2a", 0, 0, 0], ["Rh", "4i", 0, 0.3391, 0], ["Rh", "4j", 0, 0.1643, 0.5], ["Ir", "2c", 0.5, 0, 0.5]]}}, "values": {"formation_energy_eV_per_atom": -0.206, "energy_above_hull_meV_per_atom": 7, "cohesive_energy_eV_per_atom": 5.96, "band_gap_eV": 0.0, "states_at_fermi_level_per_eV_per_atom": 0.77, "unenhanced_sommerfeld_coefficient_mJ_per_K2_per_mol_of_atoms": 1.82, "density_g_per_cm3": 13.78, "volume_Å3_per_atom": 14.06, "magnetic_order": "none", "formation_energy_with_spin_orbit_eV_per_atom": -0.206, "band_gap_with_spin_orbit_eV": 0.0, "states_at_fermi_level_with_spin_orbit_per_eV_per_atom": 0.78, "dimensions_of_bonding": 3, "is_polar": false, "nearest_neighbours_Å": {"Mo–Rh": 2.66, "Rh–Ir": 2.66}, "neighbours": {"Mo": "8 Rh (4 at 2.66 and 4 at 2.69 Å) and 4 Ir at 2.72 Å [cuboctahedron]", "Rh1": "2 Mo at 2.66 Å, 2 Ir at 2.66 Å and 8 Rh (4 at 2.72, 2 at 2.78 and 2 at 2.80 Å) [cuboctahedron]", "Rh2": "2 Ir at 2.68 Å, 2 Mo at 2.69 Å and 8 Rh (4 at 2.72, 2 at 2.74 and 2 at 2.78 Å) [cuboctahedron]", "Ir": "8 Rh (4 at 2.66 and 4 at 2.68 Å) and 4 Mo at 2.72 Å [cuboctahedron]"}, "shortest_distances_of_other_pairs_Å": {"Mo–Mo": 3.84, "Ir–Ir": 3.84}, "lowest_mixture_of_other_formulas": [{"formula": "MoRh8", "space_group": "I4/mmm", "share_of_atoms": 0.6, "formation_energy_eV_per_atom": -0.137, "structure_is_from": "OQMD"}, {"formula": "Mo2Rh3Ir3", "space_group": "Amm2", "share_of_atoms": 0.267, "formation_energy_eV_per_atom": -0.323, "structure_is_from": "OQMD"}, {"formula": "MoRhIr2", "space_group": "Ama2", "share_of_atoms": 0.133, "formation_energy_eV_per_atom": -0.337, "structure_is_from": "OQMD"}], "energy_above_that_mixture_meV_per_atom": 7}, "notes_on_the_results": {"notes": ["No lower state came from starting with parallel or opposed spins."]}, "run_times": {"relaxation_and_ground_state": ["The learned potential PET-MAD, first guess at the structure, which DFT may not use (6 atoms): 13 s on 4 vCPUs (Intel Xeon).", "r²SCAN single point, 12 runs: from 6 s (6 atoms, 120 k-points, spin-polarised) to 26 s (12 atoms, 200 k-points, spin-polarised, light settings) on 4 vCPUs (AMD EPYC), summing to 2.6 min.", "r²SCAN relaxation (6 atoms, 480 k-points, 6 steps): 17 s on 4 vCPUs (AMD EPYC).", "r²SCAN single point with band energies (6 atoms, 540 k-points, bands at 375 k-points): 5 s on 16 vCPUs (AMD EPYC).", "r²SCAN single point with density of states (6 atoms, 288 k-points, 2,304-point k-mesh for the density of states): 15 s on 4 vCPUs (AMD EPYC).", "r²SCAN+SOC single point with density of states (6 atoms, 288 k-points, 2,304-point k-mesh for the density of states): 19 s on 16 vCPUs (AMD EPYC).", "Together these used 20 vCPU-minutes."]}}